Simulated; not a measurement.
{"formula": "Rb3Pm2DyO6", "space_group": "C2/m", "property": "relaxed structure and formation energy", "method": {"name": "r²SCAN", "program": "our DFT code", "known_error": "On compounds of trivalent lanthanides with 4f in the core in our tests, it missed measured volumes by 1.5% and five formation enthalpies by 0.1 eV per atom on average. Its competing phases and elements may have used any of our builds. Put on one zero, their energies agreed within 0.13 meV per atom in nine of ten, but about one magnetic run in fifty ended in another state."}, "notes": ["A learned potential took the relaxation's first steps, and DFT finished it. No distortion of lower symmetry was looked for, except any that an order of spins or orbitals brings, so the crystal may be unstable against one.", "The hull is built from a list of measured and predicted phases of these elements, in the same method. Most of those were relaxed by a learned potential and then loosely by DFT, which in a few left the potential's cell as it was.", "The density takes Pm's mass number as 145.", "A label such as Rb1 counts that element's sites, in the structure's order.", "The formation energy is relative to bcc Rb, double hcp Pm, hcp Dy (taken without spin, though weak 5d moments would lower that metal by about 20 meV per atom in r²SCAN with 4f frozen) and O₂ molecules.", "Our list of phases has no other structure of this formula, so none was compared.", "Pm and Dy are calculated as trivalent, with their 4f electrons held in the core, so those moments and levels are left out. Their PAW files are pslibrary's, regenerated with an added f projector that was set by agreement with VASP.", "Holding 4f in the core leaves false steps in formation energy from one lanthanide to the next. In our tests against measurement, and relative to La₂O₃, the sesquioxides in plain r²SCAN are bound too weakly by 0.4 eV for each Pr, 0.25 for Nd and 0.1 for Sm, and too strongly by up to 0.1 for Tb to Er and 0.2 for Tm. Gd's and Lu's, with 4f in the valence, are 0.15 and 0.2 too weak on that scale. The steps are smaller in alloys. The energy above the hull mostly cancels these steps. A frozen 4f shell overstates the lanthanides' contraction. In our r²SCAN tests against measured cells, insulators' volumes were typically 2% too large with Pr or Nd and 1 to 2% too small with Dy to Tm, against 0.5% too large with Y, La or Lu.", "Promethium has no stable isotope, so this crystal is radioactive.", "The gap in r²SCAN is usually too narrow, but the 4f levels that are left out, above all Pr's and Tb's, can really lie inside a wide gap, and make the real one narrower still."], "values": {"formation_energy_eV_per_atom": -2.873, "energy_above_hull_meV_per_atom": 3, "band_gap_eV": 3.93, "gap_is_direct": false, "least_direct_gap_eV": 4.0, "density_g_per_cm3": 6.18, "volume_Å3_per_atom": 18.01, "magnetic_order_without_4f_moments": "none", "dimensions_of_bonding": 3, "is_polar": false, "nearest_neighbours_Å": {"Dy–O": 2.32, "Pm–O": 2.39, "Rb–O": 2.91}, "neighbours": {"Rb1": "6 O (4 at 2.92 and 2 at 2.98 Å)", "Rb2": "6 O (2 at 2.91, 2 at 2.92 and 2 at 2.98 Å)", "Pm": "6 O at 2.39 Å [PmO₆ octahedron, angles 80 to 98°]", "Dy": "6 O at 2.32 Å [DyO₆ octahedron, angles 83 to 97°]", "O1": "1 Dy at 2.32 Å, 2 Pm at 2.39 Å and 3 Rb (2 at 2.91 and 1 at 2.98 Å)", "O2": "1 Dy at 2.32 Å, 2 Pm at 2.39 Å and 3 Rb (2 at 2.92 and 1 at 2.98 Å)"}, "shortest_distances_of_other_pairs_Å": {"Rb–Rb": 3.55, "Pm–Pm": 3.57, "Pm–Dy": 3.57, "Rb–Dy": 3.86, "Rb–Pm": 3.86}, "lowest_mixture_of_other_formulas": [{"formula": "RbPmO2", "space_group": "R-3m", "share_of_atoms": 0.667, "formation_energy_eV_per_atom": -2.827, "structure_is_by_analogy": true}, {"formula": "RbDyO2", "space_group": "R-3m", "share_of_atoms": 0.333, "formation_energy_eV_per_atom": -2.976, "structure_is_from": "the Materials Project"}], "energy_above_that_mixture_meV_per_atom": 3}, "structure": {"cell": {"a": 6.179, "b": 10.703, "c": 6.853, "beta": 107.49}, "sites": [["Rb", "2a", 0, 0, 0], ["Rb", "4g", 0, 0.3342, 0], ["Pm", "4h", 0, 0.1667, 0.5], ["Dy", "2d", 0, 0.5, 0.5], ["O", "4i", 0.2354, 0, 0.6793], ["O", "8j", 0.2219, 0.3378, 0.6792]], "relaxed_in": "r²SCAN", "before_relaxation": {"source": "a calculated one from the Alexandria database", "space_group": "C2/m", "cell": {"a": 6.228, "b": 10.788, "c": 6.908, "beta": 107.49}, "sites": [["Rb", "2a", 0, 0, 0], ["Rb", "4g", 0, 0.3342, 0], ["Pm", "4h", 0, 0.1667, 0.5], ["Dy", "2d", 0, 0.5, 0.5], ["O", "4i", 0.2339, 0, 0.6781], ["O", "8j", 0.2221, 0.3373, 0.678]]}}, "notes_on_the_results": {"notes": ["Through its 6 O, Pm shares edges with 3 Pm and 3 Dy. Through its 6 O, Dy shares edges with 6 Pm. That count leaves out Rb.", "No moments survive from a start with parallel spins.", "The band gap is indirect, from Γ to the zone-boundary point k = (0, 1, 0). The least direct gap lies at the zone-boundary point k = (0.5, 0.5, −0.5). Here k is in the reciprocal axes of the conventional cell."]}, "run_times": {"relaxation_and_ground_state": ["The learned potential PET-OMat, first guess at the structure, which DFT may not use (12 atoms): 14 s on 4 vCPUs (AMD EPYC).", "Our DFT code, r²SCAN single point, 2 runs (12 atoms): 18 s (45 k-points, spin-polarised) and 23 s (180 k-points) on 4 vCPUs (Intel Xeon).", "Our DFT code, r²SCAN relaxation (12 atoms, 45 k-points, 6 steps): 26 s on 4 vCPUs (Intel Xeon).", "Our DFT code, r²SCAN single point with band energies (12 atoms, 45 k-points, bands at 97 k-points): 16 s on 16 vCPUs (Intel Xeon).", "Our DFT code, r²SCAN single point with band energies, 2 runs (12 atoms, 45 k-points): 14 s (bands at 23 k-points) and 18 s (bands at 32 k-points) on 4 vCPUs (Intel Xeon).", "Together these used 12 vCPU-minutes."]}}